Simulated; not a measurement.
{"material": "amorphous SiO₂/largely crystalline HfO₂ with an oxide layer of 75% Sn and 25% Nb", "family": "dipole layers between amorphous silica and largely crystalline hafnia", "design": {"dopant": "Sn", "codopant": "Nb", "share": 25}, "added_cations_1e14_per_cm2": {"Nb": 1.81, "Sn": 5.44}, "method": "Learned potentials made this structure. NEP89 quenched the two films, and PET-MAD relaxed them, and then, with every mass set to 25 u, melted the middle of the stack at 5000 K, held it at 3200 K for 4.5 ps, cooled it to 1400 K in 9 ps and then to 100 K, and relaxed it. r²SCAN at 500 eV (PAW, Γ point, dipole correction) then relaxed it for up to 12 steps, towards 0.12 eV/Å. Atoms tagged 0 stayed where the potentials put them, and those tagged 2 moved as one body. The undoped stacks' and crystalline oxides' values were calculated beforehand in the DFT code, with the same PAW files. A threshold shift is the vacuum step of a blank, which is the same stack with a layer of HfO₂, less this stack's.", "check_against_measurements": "This method missed its check: for six elements, differences between mean shifts were 0.32 V off, where 0.25 was allowed and predicting no change gives 0.44. That supports a large change's direction, and not its size. The other quantities are unchecked. No measured shift was compared for Nb. No measured shift was compared for Sn.", "limits": "There is no silicon channel, gate metal or fixed charge, and the layer was put at the interface by hand. The potentials have no explicit long-range electrostatics. PET-MAD's energies favour large dipoles more than r²SCAN's do, so it probably exaggerates differences between layers. The slab's free faces can set its gap. The melt's height is fixed by an assumed volume for each oxide, which the added thickness mostly repeats.", "note": "This is one small glass. Its step scatters from glass to glass by 0.6 to 1.2 V, depending on the layer, so only the mean of many is a prediction. A state's shares are as the DFT code divides it among the atoms, and another division would give other shares.", "zero_of_the_shifts": "The blank only adds HfO₂ to HfO₂, which should shift nothing, yet its vacuum step lies 0.26 ± 0.05 V from that of the stack with no layer, for an unknown cause. So the zero of these shifts is unsure by about that much, and those from the blank were mostly more negative than the measured ones. This layer's mean shift is negative from the blank and positive from the stack with no layer, so the calculation doesn't show which way it moves a threshold.", "threshold_shift_of_all_cells_V": {"mean": -0.129, "standard_error": 0.076, "cells": 112, "mean_from_the_stack_with_no_layer": 0.129}, "r2SCAN": {"vacuum_step_hafnia_less_silica_eV": -1.215, "slab_gap_eV": 2.881, "highest_filled_state_shares": {"O": 0.96, "Si": 0.01, "Hf": 0.01, "Sn": 0.02, "Nb": 0.0}, "lowest_empty_state_shares": {"O": 0.54, "Si": 0.03, "Hf": 0.03, "Sn": 0.37, "Nb": 0.03}, "threshold_shift_V": -0.46, "largest_force_left_eV_per_angstrom": 0.101, "dopants": {"Nb": {"effective_coordination_number": 4.59, "oxygen_bond_angstrom": 1.899, "share_of_its_oxygens_on_Si": 0.2, "share_of_its_oxygens_on_Hf": 0.7}, "Sn": {"effective_coordination_number": 5.15, "oxygen_bond_angstrom": 2.046, "share_of_its_oxygens_on_Si": 0.26, "share_of_its_oxygens_on_Hf": 0.67}}, "Si_O_Si_bridges": 41, "oxygens_on_one_Si": 14, "O_O_bonds": 0}, "structure_from_the_learned_potentials": {"cell_angstrom": [10.5, 10.5, 30.0], "elements": "O O O Si O O O Si Si Si O O O O Si O O O O O O O O O O Si Si O O O Si Si O Si O O Si O O O Si Si Si O Si O O Si O O O O O O O O Si O Si O O Si Si O Si O Si Si O Si O O O Hf O O Hf O O Hf O O O Hf O O Hf Hf Hf O O Hf Hf O O O Hf Hf O O O O O O O Hf O Hf Hf Hf O O O O O O O Hf O O Hf O O Hf O Hf O O O Hf Hf O Hf O O O O O O O O Hf Hf O O O O Sn O O Nb O Sn O O O Sn O O Sn O Sn Nb O O O O O Sn", "tags": "1001110110101101100000101001101011100010000010100111001000101100001101112212211111121222211122112122221221111212122211112211211111112121122221211111111111111111111111111", "positions_angstrom": [[6.434, 4.506, 17.641], [8.244, 7.063, 5.421], [1.873, 1.411, 7.24], [3.626, 1.624, 13.087], [8.84, 5.564, 15.512], [2.337, 6.097, 10.346], [1.326, 9.439, 7.509], [7.364, 5.955, 11.399], [10.172, 2.828, 9.868], [7.905, 9.722, 8.716], [4.845, 2.6, 12.714], [9.821, 8.393, 6.699], [0.882, 4.552, 14.908], [2.389, 2.47, 13.78], [4.308, 3.884, 6.629], [3.109, 0.62, 11.911], [5.797, 3.042, 10.254], [9.495, 9.501, 9.046], [7.973, 9.884, 5.505], [5.726, 4.216, 5.906], [7.394, 2.097, 5.773], [3.8, 10.243, 7.734], [9.604, 3.319, 13.181], [7.485, 3.846, 7.822], [7.488, 5.818, 9.756], [7.238, 3.66, 6.209], [0.405, 1.994, 6.989], [1.076, 3.508, 10.353], [8.748, 5.982, 12.24], [1.698, 5.361, 7.976], [6.026, 7.867, 16.811], [2.68, 9.256, 8.357], [3.488, 3.943, 10.816], [3.128, 9.571, 11.338], [9.641, 1.815, 11.024], [7.784, 0.582, 7.835], [1.443, 4.853, 6.445], [3.001, 4.612, 5.935], [4.113, 0.554, 14.226], [8.394, 4.509, 5.431], [8.338, 4.94, 8.68], [3.43, 1.327, 7.629], [1.965, 6.646, 8.915], [0.536, 7.417, 8.972], [6.19, 8.918, 11.247], [4.382, 4.26, 8.233], [9.244, 4.122, 9.726], [0.031, 8.687, 8.102], [7.431, 8.528, 7.677], [2.339, 9.623, 9.916], [2.443, 8.537, 12.408], [4.608, 9.052, 10.949], [0.649, 3.451, 6.352], [0.347, 5.81, 5.642], [7.011, 9.624, 10.033], [4.195, 2.248, 6.542], [9.213, 5.822, 5.957], [9.158, 5.789, 7.584], [6.1, 3.191, 11.844], [9.852, 1.128, 6.109], [6.425, 4.769, 12.055], [1.581, 3.129, 15.036], [8.248, 0.815, 6.281], [3.086, 7.684, 8.296], [8.273, 8.459, 6.262], [10.147, 2.132, 8.384], [2.03, 4.637, 11.005], [4.362, 3.329, 9.579], [3.798, 1.894, 9.102], [8.937, 2.04, 12.5], [1.447, 5.217, 12.428], [6.579, 7.376, 11.533], [9.314, 1.038, 22.304], [5.39, 9.874, 23.004], [7.72, 5.295, 19.539], [4.116, 2.732, 24.202], [5.589, 6.195, 22.692], [9.694, 7.881, 21.946], [10.009, 5.765, 20.619], [0.722, 2.968, 17.794], [6.078, 9.148, 15.719], [5.52, 8.627, 18.174], [0.518, 0.203, 20.42], [3.01, 7.758, 23.948], [2.25, 2.509, 21.464], [1.222, 4.408, 22.509], [5.483, 2.662, 22.662], [7.944, 0.995, 23.84], [0.552, 6.404, 22.492], [8.44, 1.845, 19.878], [5.69, 9.497, 20.896], [6.763, 0.697, 20.141], [2.77, 4.411, 23.811], [3.57, 9.712, 24.397], [9.092, 3.756, 22.047], [7.388, 6.933, 21.649], [0.151, 2.606, 22.769], [2.41, 0.758, 20.511], [6.189, 8.143, 23.493], [7.038, 5.982, 24.189], [3.976, 4.315, 22.166], [6.504, 4.38, 22.285], [5.129, 6.224, 20.463], [8.904, 9.516, 23.802], [1.315, 8.353, 23.039], [9.81, 0.491, 15.854], [9.029, 0.766, 13.534], [8.742, 7.217, 20.174], [7.469, 10.017, 14.225], [8.165, 7.617, 23.363], [5.138, 0.932, 18.885], [9.312, 2.665, 24.321], [5.993, 2.718, 20.544], [1.639, 2.741, 24.374], [1.74, 6.166, 24.253], [1.294, 0.749, 22.833], [3.956, 3.884, 19.096], [9.575, 10.173, 18.999], [2.98, 9.411, 20.23], [9.436, 6.526, 18.076], [10.401, 9.845, 22.24], [4.043, 7.785, 22.29], [8.443, 9.51, 20.53], [2.312, 4.226, 20.446], [6.327, 0.052, 24.579], [9.035, 3.707, 20.05], [0.425, 3.207, 19.935], [2.478, 3.092, 16.453], [7.561, 10.489, 18.355], [4.437, 8.158, 19.972], [6.06, 0.262, 17.099], [7.526, 7.266, 16.911], [8.076, 4.308, 23.687], [1.975, 6.235, 20.787], [6.607, 0.934, 22.275], [1.553, 4.804, 18.461], [7.714, 0.75, 15.818], [6.837, 2.747, 24.17], [9.468, 6.041, 23.699], [3.993, 0.936, 22.326], [4.195, 6.023, 24.211], [9.722, 7.537, 16.081], [2.869, 1.131, 23.972], [3.103, 7.207, 18.436], [10.491, 8.3, 19.483], [0.219, 7.024, 14.18], [9.298, 3.846, 17.843], [3.099, 6.68, 16.47], [3.015, 8.256, 15.112], [5.068, 6.666, 16.424], [2.923, 10.086, 15.334], [3.154, 5.749, 14.707], [5.789, 4.528, 19.658], [5.42, 2.06, 16.499], [9.816, 9.325, 17.103], [7.347, 2.262, 12.253], [3.97, 2.306, 17.756], [3.614, 0.074, 16.931], [0.315, 2.286, 15.682], [9.917, 5.183, 13.657], [1.103, 7.082, 16.801], [1.115, 6.747, 18.906], [8.107, 5.245, 17.301], [6.478, 9.756, 12.582], [10.184, 1.21, 17.769], [2.292, 1.799, 18.751], [8.922, 8.914, 14.794], [1.137, 10.364, 15.134], [2.11, 6.911, 13.503]]}, "structure_after_r2SCAN": {"cell_angstrom": [10.5, 10.5, 30.0], "elements": "O O O Si O O O Si Si Si O O O O Si O O O O O O O O O O Si Si O O O Si Si O Si O O Si O O O Si Si Si O Si O O Si O O O O O O O O Si O Si O O Si Si O Si O Si Si O Si O O O Hf O O Hf O O Hf O O O Hf O O Hf Hf Hf O O Hf Hf O O O Hf Hf O O O O O O O Hf O Hf Hf Hf O O O O O O O Hf O O Hf O O Hf O Hf O O O Hf Hf O Hf O O O O O O O O Hf Hf O O O O Sn O O Nb O Sn O O O Sn O O Sn O Sn Nb O O O O O Sn", "tags": "1001110110101101100000101001101011100010000010100111001000101100001101112212211111121222211122112122221221111212122211112211211111112121122221211111111111111111111111111", "positions_angstrom": [[6.801, 4.482, 17.497], [8.244, 7.063, 5.421], [1.873, 1.411, 7.24], [3.821, 1.637, 12.974], [9.124, 5.583, 15.375], [2.423, 6.102, 10.319], [1.326, 9.439, 7.509], [7.51, 5.99, 11.391], [10.234, 2.86, 9.834], [7.905, 9.722, 8.716], [5.047, 2.601, 12.627], [9.821, 8.393, 6.699], [1.129, 4.58, 14.84], [2.586, 2.527, 13.58], [4.308, 3.884, 6.629], [3.29, 0.618, 11.825], [5.888, 3.06, 10.182], [9.495, 9.501, 9.046], [7.973, 9.884, 5.505], [5.726, 4.216, 5.906], [7.394, 2.097, 5.773], [3.8, 10.243, 7.734], [9.769, 3.35, 13.13], [7.485, 3.846, 7.822], [7.548, 5.876, 9.743], [7.238, 3.66, 6.209], [0.405, 1.994, 6.989], [1.139, 3.576, 10.25], [8.919, 6.0, 12.184], [1.698, 5.361, 7.976], [6.359, 7.84, 16.67], [2.68, 9.256, 8.357], [3.566, 3.928, 10.813], [3.232, 9.564, 11.302], [9.833, 1.806, 10.989], [7.784, 0.582, 7.835], [1.443, 4.853, 6.445], [3.001, 4.612, 5.935], [4.304, 0.602, 14.14], [8.394, 4.509, 5.431], [8.338, 4.94, 8.68], [3.43, 1.327, 7.629], [1.965, 6.646, 8.915], [0.536, 7.417, 8.972], [6.268, 8.922, 11.273], [4.382, 4.26, 8.233], [9.231, 4.104, 9.732], [0.031, 8.687, 8.102], [7.431, 8.528, 7.677], [2.387, 9.622, 9.918], [2.542, 8.567, 12.391], [4.689, 8.972, 10.94], [0.649, 3.451, 6.352], [0.347, 5.81, 5.642], [7.04, 9.64, 10.042], [4.195, 2.248, 6.542], [9.213, 5.822, 5.957], [9.158, 5.789, 7.584], [6.28, 3.205, 11.758], [9.852, 1.128, 6.109], [6.586, 4.776, 12.008], [1.851, 3.162, 14.879], [8.248, 0.815, 6.281], [3.086, 7.684, 8.296], [8.273, 8.459, 6.262], [10.147, 2.132, 8.384], [2.119, 4.635, 10.96], [4.417, 3.313, 9.565], [3.798, 1.894, 9.102], [9.123, 2.07, 12.441], [1.562, 5.218, 12.382], [6.733, 7.407, 11.588], [9.785, 1.043, 22.122], [5.861, 9.88, 22.823], [8.124, 5.283, 19.375], [4.588, 2.737, 24.02], [6.06, 6.2, 22.51], [10.161, 7.89, 21.765], [10.473, 5.782, 20.416], [1.09, 2.98, 17.62], [6.395, 9.11, 15.577], [5.867, 8.631, 18.017], [0.966, 0.219, 20.236], [3.481, 7.763, 23.767], [2.683, 2.515, 21.282], [1.693, 4.413, 22.327], [5.954, 2.667, 22.48], [8.415, 1.0, 23.658], [1.023, 6.409, 22.31], [8.883, 1.811, 19.726], [6.108, 9.499, 20.708], [7.146, 0.704, 19.965], [3.241, 4.416, 23.63], [4.042, 9.718, 24.215], [9.563, 3.765, 21.866], [7.855, 6.928, 21.476], [0.622, 2.611, 22.587], [2.863, 0.772, 20.327], [6.66, 8.149, 23.312], [7.509, 5.988, 24.008], [4.447, 4.32, 21.984], [6.975, 4.386, 22.103], [5.58, 6.232, 20.279], [9.375, 9.521, 23.62], [1.786, 8.358, 22.857], [10.112, 0.509, 15.706], [9.26, 0.782, 13.432], [9.183, 7.232, 19.996], [7.758, 9.982, 14.104], [8.636, 7.622, 23.182], [5.468, 0.947, 18.754], [9.784, 2.67, 24.14], [6.436, 2.729, 20.36], [2.11, 2.746, 24.192], [2.211, 6.172, 24.071], [1.765, 0.754, 22.652], [4.362, 3.88, 18.919], [9.98, 10.21, 18.857], [3.371, 9.398, 20.126], [9.808, 6.528, 17.921], [10.872, 9.85, 22.059], [4.514, 7.79, 22.109], [8.864, 9.497, 20.357], [2.718, 4.235, 20.259], [6.798, 0.057, 24.398], [9.429, 3.688, 19.878], [0.828, 3.226, 19.755], [2.809, 3.075, 16.257], [7.912, 10.507, 18.206], [4.811, 8.145, 19.838], [6.387, 0.222, 16.972], [7.865, 7.267, 16.808], [8.547, 4.314, 23.505], [2.44, 6.251, 20.618], [7.078, 0.939, 22.094], [1.969, 4.822, 18.266], [8.008, 0.703, 15.687], [7.308, 2.753, 23.988], [9.939, 6.046, 23.518], [4.464, 0.941, 22.144], [4.666, 6.028, 24.029], [10.056, 7.572, 15.972], [3.34, 1.136, 23.791], [3.493, 7.22, 18.282], [10.923, 8.324, 19.313], [0.476, 7.045, 14.079], [9.685, 3.859, 17.677], [3.455, 6.64, 16.33], [3.4, 8.216, 14.979], [5.421, 6.619, 16.278], [3.216, 10.043, 15.245], [3.447, 5.714, 14.549], [6.186, 4.526, 19.487], [5.771, 2.028, 16.336], [10.134, 9.346, 16.971], [7.542, 2.286, 12.135], [4.325, 2.308, 17.568], [3.93, 0.046, 16.825], [0.613, 2.279, 15.498], [10.148, 5.208, 13.568], [1.47, 7.128, 16.658], [1.516, 6.754, 18.756], [8.463, 5.247, 17.166], [6.558, 9.807, 12.573], [10.552, 1.228, 17.599], [2.667, 1.831, 18.58], [9.228, 8.903, 14.655], [1.429, 10.309, 15.048], [2.349, 6.904, 13.438]]}, "run_times": ["melt and quench of 2 cells with the learned potential PET-MAD, 64 runs (169 atoms): 3,264 to 5,570 s each on 4 vCPUs (AMD EPYC, Intel Xeon).", "r²SCAN relaxation, 126 runs (169 atoms): 157 to 1,310 s each on 16 vCPUs (AMD EPYC, Intel Xeon).", "HSE06 single point, 3 runs (169 atoms): 434 to 859 s each on 16 vCPUs (AMD EPYC, Intel Xeon)."]}